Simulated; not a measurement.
{"formula": "VFeCo4Ga2", "space_group": "R-3m", "property": "plasma frequency and Fermi velocity", "method": {"name": "r²SCAN", "program": "The DFT code and BoltzTraP2 26.3.1", "known_error": "In our tests on 28 metals, its plasma frequencies missed the measured ones by 13% in the median and were mostly too high, most of all in the magnets Fe and FeSn, at 1.7 and 2.6 times the measured."}, "notes": ["BoltzTraP2 interpolated the bands from 338 irreducible k-points. The sums over the Fermi surface are at 300 K, without spin–orbit coupling. The plasma frequency is Drude's, unscreened. All electrons are taken to have one mean free path λ, which isn't calculated. Correlations that make electrons heavier are left out.", "These are the figures of the magnetic order that is given, and can change much with that order.", "The remaining notes are on the crystal's structure and ground state.", "r²SCAN puts the magnetic metals Cr, Fe and Co too low in energy beside many of their compounds, so one that has been made can seem unstable, most of all where that element is among its competing phases.", "r²SCAN can give a metal moments that are too large, or that the real one lacks, and can choose the wrong order."], "caution": "The crystal's structure or ground state is in some doubt; see the notes after the results.", "values": {"plasma_frequency_eV": 2.1, "rms_fermi_velocity_1e5_m_per_s": 2.62, "resistivity_times_mean_free_path_1e-16_ohm_m2": 39.6, "lowest_plasma_frequency_eV": 0.38, "highest_plasma_frequency_eV": 2.56, "resistivity_times_mean_free_path_along_best_axis_1e-16_ohm_m2": 27.2, "resistivity_times_mean_free_path_along_worst_axis_1e-16_ohm_m2": 472}, "structure": {"cell": {"a": 4.047, "c": 19.727}, "sites": [["V", "3a", 0, 0, 0], ["Fe", "3b", 0, 0, 0.5], ["Co", "6c", 0, 0, 0.1242], ["Co", "6c", 0, 0, 0.3727], ["Ga", "6c", 0, 0, 0.2496]], "relaxed_in": "r²SCAN", "starting_structure": "a calculated one from the Materials Project"}, "ground_state": {"method": "r²SCAN", "program": "dft", "energy_above_hull_meV_per_atom": 7, "magnetic_order": "antiferromagnetic", "kind_of_order_is_decided_in_this_method": false}, "notes_on_the_results": {"notes": ["The plasma frequency is 2.56 eV in the ab plane and 0.38 along c, with a root mean square of 2.10. On their own k-mesh, these sums have 0.29 states per eV and atom at the Fermi level.", "The resistivity times λ is 27.2 × 10⁻¹⁶ Ω m² in the ab plane and 472 along c, with a harmonic mean of 39.6.", "The remaining notes are on the crystal's structure and ground state.", "The magnetic order is undecided, since the lowest states are too close to rank with confidence."]}, "run_times": {"this_property": ["r²SCAN single point with band energies, 5 runs (16 atoms, 432 k-points, spin-polarised): from 24 s (bands at 49 k-points) to 85 s (bands at 320 k-points) on 16 vCPUs (AMD EPYC), summing to 4.3 min.", "BoltzTraP2, band interpolation and Boltzmann transport, 3 runs (16 atoms, 12 bands): from 3 s (49 irreducible k-points) to 5 s (338 irreducible k-points) on 4 vCPUs (AMD EPYC), summing to 12 s.", "Together these used 70 vCPU-minutes."]}}